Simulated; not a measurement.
{"formula": "HfPdAgIn", "space_group": "F-43m", "property": "plasma frequency and Fermi velocity", "method": {"name": "r²SCAN", "program": "The DFT code and BoltzTraP2 26.3.1", "known_error": "In our tests on 28 metals, its plasma frequencies missed the measured ones by 13% in the median and were mostly too high, most of all in the magnets Fe and FeSn, at 1.7 and 2.6 times the measured."}, "notes": ["BoltzTraP2 interpolated the bands from 104 irreducible k-points. The sums over the Fermi surface are at 300 K, without spin–orbit coupling. The plasma frequency is Drude's, unscreened. All electrons are taken to have one mean free path λ, which isn't calculated. Correlations that make electrons heavier are left out."], "values": {"plasma_frequency_eV": 4.33, "rms_fermi_velocity_1e5_m_per_s": 6.16, "resistivity_times_mean_free_path_1e-16_ohm_m2": 16.4}, "structure": {"cell": {"a": 6.625}, "sites": [["Hf", "4a", 0, 0, 0], ["Pd", "4c", 0.25, 0.25, 0.25], ["Ag", "4d", 0.75, 0.75, 0.75], ["In", "4b", 0.5, 0.5, 0.5]], "relaxed_in": "r²SCAN", "starting_structure": "a calculated one from the Alexandria database"}, "ground_state": {"method": "r²SCAN", "program": "dft", "energy_above_hull_meV_per_atom": 49, "magnetic_order": "none"}, "notes_on_the_results": {"notes": ["On their own k-mesh, these sums have 0.34 states per eV and atom at the Fermi level."]}, "run_times": {"this_property": ["r²SCAN single point with band energies, 3 runs (4 atoms, 9×9×9 k-mesh): from 9 s (bands at 45 k-points) to 28 s (bands at 320 k-points) on 4 vCPUs (AMD EPYC), summing to 50 s.", "BoltzTraP2, band interpolation and Boltzmann transport, 2 runs (4 atoms, 4 bands): 9 s (45 irreducible k-points) and 9 s (104 irreducible k-points) on 4 vCPUs (Intel Xeon).", "Together these used 4.5 vCPU-minutes."]}}